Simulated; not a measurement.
{"formula": "Ta3Ga2N", "space_group": "P4_132", "property": "relaxed structure and formation energy", "method": {"name": "r²SCAN", "program": "dft", "known_error": "On alloys and other crystals with few anions or none in our tests, it missed measured formation enthalpies by 0.05 eV per atom and volumes by 1.5% on average. Its competing phases and elements may have used one too. Put on one zero, their energies agreed within 0.13 meV per atom in nine of ten, but about one magnetic run in fifty ended in another state."}, "notes": ["A learned potential took the relaxation's first steps, and DFT finished it. No distortion of lower symmetry was looked for, except any that an order of spins or orbitals brings, so the crystal may be unstable against one.", "The values with spin–orbit coupling rest on a further run, with no atom moved. All the others leave it out.", "The hull is built from a list of measured and predicted phases of these elements, in the same method. Most of those were relaxed by a learned potential and then loosely by DFT, which in a few left the potential's cell as it was.", "In our tests the cohesive energies of 22 transition metals missed by 0.4 eV per atom on average, and a compound carries its elements' errors in proportion.", "The states at the Fermi level are averaged over about 0.1 eV.", "The formation energy is relative to bcc Ta, α-Ga and N₂ molecules.", "Our list of phases has no other structure of this formula, so none was compared."], "structure": {"cell": {"a": 6.98}, "sites": [["Ta", "12d", 0.125, 0.2041, 0.4541], ["Ga", "8c", 0.0689, 0.0689, 0.0689], ["N", "4a", 0.375, 0.375, 0.375]], "relaxed_in": "r²SCAN", "before_relaxation": {"source": "a calculated one from the Alexandria database", "space_group": "P4_132", "cell": {"a": 7.033}, "sites": [["Ta", "12d", 0.125, 0.2048, 0.4548], ["Ga", "8c", 0.0689, 0.0689, 0.0689], ["N", "4a", 0.375, 0.375, 0.375]]}}, "values": {"formation_energy_eV_per_atom": -0.62, "energy_above_hull_meV_per_atom": 52, "cohesive_energy_eV_per_atom": 6.34, "band_gap_eV": 0.0, "states_at_fermi_level_per_eV_per_atom": 0.26, "unenhanced_sommerfeld_coefficient_mJ_per_K2_per_mol_of_atoms": 0.61, "density_g_per_cm3": 13.6, "volume_Å3_per_atom": 14.17, "magnetic_order": "none", "formation_energy_with_spin_orbit_eV_per_atom": -0.62, "band_gap_with_spin_orbit_eV": 0.0, "states_at_fermi_level_with_spin_orbit_per_eV_per_atom": 0.25, "dimensions_of_bonding": 3, "is_polar": false, "nearest_neighbours_Å": {"Ta–N": 2.18, "Ga–Ga": 2.59}, "neighbours": {"Ta": "2 N at 2.18 Å (156° apart), 6 Ga (2 at 2.88, 2 at 2.89 and 2 at 2.97 Å) and 6 Ta (2 at 2.92 and 4 at 2.94 Å)", "Ga": "3 Ga at 2.59 Å and 9 Ta (3 at 2.88, 3 at 2.89 and 3 at 2.97 Å)", "N": "6 Ta at 2.18 Å"}, "lowest_mixture_of_other_formulas": [{"formula": "Ta10Ga6N", "space_group": "P-31m", "share_of_atoms": 0.521, "formation_energy_eV_per_atom": -0.487, "structure_is_by_analogy": true}, {"formula": "TaN", "space_group": "P-62m", "share_of_atoms": 0.272, "formation_energy_eV_per_atom": -1.359, "structure_is_from": "the Materials Project"}, {"formula": "Ta5Ga13", "space_group": "Cmmm", "share_of_atoms": 0.207, "formation_energy_eV_per_atom": -0.232, "structure_is_by_analogy": true}], "energy_above_that_mixture_meV_per_atom": 52}, "notes_on_the_results": {"notes": ["The relaxed crystal is itself among the listed phases, one built by analogy with a form of V₃Ga₂N.", "No lower state came from starting with parallel spins."]}, "run_times": {"relaxation_and_ground_state": ["The learned potential PET-MAD, first guess at the structure, which DFT may not use (24 atoms): 13 s on 4 vCPUs (Intel Xeon).", "r²SCAN single point, 5 runs (24 atoms): from 11 s (5×5×5 k-mesh, light settings) to 50 s (5×5×5 k-mesh, spin-polarised, light settings) on 4 vCPUs, summing to 2.0 min.", "r²SCAN relaxation (24 atoms, 108 k-points, 4 steps): 50 s on 4 vCPUs (Intel Xeon Platinum 8375C).", "r²SCAN single point with band energies (24 atoms, 128 k-points, bands at 48 k-points): 1.8 min on 4 vCPUs (Intel Xeon Platinum 8488C).", "r²SCAN single point with density of states (24 atoms, 54 k-points, 432-point k-mesh for the density of states): 48 s on 4 vCPUs (Intel Xeon Platinum 8488C).", "r²SCAN+SOC single point with density of states (24 atoms, 54 k-points, 432-point k-mesh for the density of states): 38 s on 16 vCPUs (AMD EPYC).", "Together these used 33 vCPU-minutes."]}}